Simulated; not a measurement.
{"formula": "Co3S8", "space_group": "R-3", "property": "relaxed structure and formation energy", "method": {"name": "r²SCAN", "program": "dft", "known_error": "On magnetic metals in our tests, it missed measured formation enthalpies by 0.08 eV per atom and volumes by 2% on average. Its competing phases and elements may have used any of our builds. Put on one zero, their energies agreed within 0.13 meV per atom in nine of ten, but about one magnetic run in fifty ended in another state."}, "notes": ["A learned potential took the relaxation's first steps, and DFT finished it. No distortion of lower symmetry was looked for, except any that an order of spins or orbitals brings, so the crystal may be unstable against one.", "The hull is built from a list of measured and predicted phases of these elements, in the same method. Most of those were relaxed by a learned potential and then loosely by DFT, which in a few left the potential's cell as it was.", "In our tests the cohesive energies of 22 transition metals missed by 0.4 eV per atom on average, and a compound carries its elements' errors in proportion.", "The states at the Fermi level are averaged over about 0.1 eV.", "A label such as S1 counts that element's sites, in the structure's order.", "Our list of phases has no other structure of this formula, so none was compared.", "Without a U, r²SCAN can turn an insulating sulfide or selenide with moments into a metal, as r²SCAN did GaV₄S₈ in our tests, though most such metals had no gap in HSE06 either.", "r²SCAN can give a metal moments that are too large, or that the real one lacks, and can choose the wrong order."], "values": {"formation_energy_eV_per_atom": -0.362, "energy_above_hull_meV_per_atom": 14, "cohesive_energy_eV_per_atom": 3.8, "band_gap_eV": 0.0, "states_at_fermi_level_per_eV_per_atom": 0.18, "unenhanced_sommerfeld_coefficient_mJ_per_K2_per_mol_of_atoms": 0.43, "density_g_per_cm3": 4.36, "volume_Å3_per_atom": 14.99, "magnetic_order": "ferromagnetic", "kind_of_order_is_decided_in_this_method": true, "net_moment_μB_per_formula_unit": 1.0, "dimensions_of_bonding": 3, "is_polar": false, "nearest_neighbours_Å": {"S–S": 2.07, "Co–S": 2.28}, "neighbours": {"Co": "6 S (4 at 2.28 and 2 at 2.30 Å) [CoS₆ octahedron, angles 86 to 94°]", "S1": "1 S at 2.14 Å and 3 Co at 2.30 Å", "S2": "1 S at 2.07 Å and 2 Co at 2.28 Å"}, "shortest_distances_of_other_pairs_Å": {"Co–Co": 3.86}, "lowest_mixture_of_other_formulas": [{"formula": "CoS2", "space_group": "Pa-3", "share_of_atoms": 0.818, "formation_energy_eV_per_atom": -0.46, "structure_is_from": "the Materials Project"}, {"formula": "S", "share_of_atoms": 0.182}], "energy_above_that_mixture_meV_per_atom": 14}, "structure": {"cell": {"a": 7.789, "c": 9.412}, "sites": [["Co", "9d", 0.5, 0, 0.5], ["S", "6c", 0, 0, 0.1138], ["S", "18f", 0.021, 0.2656, 0.3683]], "relaxed_in": "r²SCAN", "before_relaxation": {"source": "a calculated one, made by putting other elements into a structure from the Materials Project or the Crystallography Open Database and relaxing it with the learned potential PET-OMat", "space_group": "R-3", "cell": {"a": 7.789, "c": 9.439}, "sites": [["Co", "9d", 0.5, 0, 0.5], ["S", "6c", 0, 0, 0.1144], ["S", "18f", 0.0199, 0.2648, 0.3683]]}}, "notes_on_the_results": {"notes": ["Through its 6 S, Co shares corners with 8 Co (Co–S–Co 115 to 116°).", "The formation energy is relative to ferromagnetic fcc Co (lower in r²SCAN than its usual form) and orthorhombic S₈.", "The relaxed crystal is itself among the listed phases, one built by analogy with a form of Ir₃S₈.", "It has no gap, as the valence and conduction bands overlap, by at least 0.43 eV."]}, "run_times": {"relaxation_and_ground_state": ["r²SCAN single point, 2 runs (11 atoms): 10 s (54 k-points, spin-polarised) and 11 s (250 k-points, light settings) on 4 vCPUs (AMD EPYC).", "r²SCAN single point, 17 runs (spin-polarised): from 7 s (11 atoms, 250 k-points, light settings) to 69 s (22 atoms, 160 k-points, light settings) on 16 vCPUs (AMD EPYC), summing to 6.7 min.", "r²SCAN relaxation, 2 runs (spin-polarised): 15 s (11 atoms, 250 k-points, 6 steps) and 18 s (22 atoms, 5×5×5 k-mesh, 4 steps) on 16 vCPUs (AMD EPYC).", "r²SCAN single point with band energies, 6 runs (11 atoms, 648 k-points, spin-polarised): from 13 s (bands at 30 k-points) to 37 s (bands at 760 k-points) on 16 vCPUs (AMD EPYC), summing to 2.0 min.", "Together these used 2.5 vCPU-hours."]}}